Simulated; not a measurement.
{"formula": "Fr4PtS", "space_group": "P4/mmm", "property": "refractive index and optical absorption", "method": {"name": "r²SCAN with spin–orbit coupling, by independent particles, with the shift that would give HSE06's gap without the coupling, and without excitons, local fields or phonons", "program": "dft", "known_error": "In our tests it missed 15 measured gaps of compounds of Tl, Pb or Bi by 0.4 eV on average, mostly too low, and eight refractive indices were 4% too high."}, "notes": ["Each transition is smeared by 0.1 eV, which limits how well an onset is placed.", "The onsets share the error of HSE06's gap. In our tests on nine compounds of Pd, Pt or Ir without moments, none an oxide, fluoride or chloride, HSE06 missed the measured gap by 0.3 eV on average, either way.", "The remaining notes are on the crystal's structure and ground state.", "Nearly all the compounds of Fr from which the hull is built are copies of like elements' compounds, so a missing competing phase is likelier than usual.", "In an intermetallic compound, boride, carbide or silicide of a transition metal, the gap in r²SCAN can be too wide as well as too narrow.", "With spin–orbit coupling a gap in r²SCAN is usually too narrow, so it needn't be nearer the real one than the gap without."], "caution": "Some of these results are doubtful; see the notes after them.", "structure": {"cell": {"a": 5.878, "c": 8.283}, "sites": [["Fr", "4i", 0, 0.5, 0.2493], ["Pt", "1a", 0, 0, 0], ["S", "1d", 0.5, 0.5, 0.5]], "relaxed_in": "r²SCAN", "starting_structure": "a guess, made by putting other elements into another crystal's structure, with its cell estimated from like compounds, by learned potentials and a fit to DFT's volumes"}, "values": {"refractive_index_at_long_wavelengths": 2.2, "electronic_permittivity": 4.84, "refractive_index_at_589_nm": 2.45, "refractive_index_at_589_nm_by_polarisation": {"across c": 2.44, "along c": 2.47}, "birefringence_at_long_wavelengths": 0.019, "birefringence_at_589_nm": 0.024, "abbe_number": null, "onset_of_direct_absorption_at_1_per_μm_eV": 1.67, "onset_above_band_gap_eV": 0.46, "onset_of_direct_absorption_at_10_per_μm_eV": 2.76, "direct_absorption_at_589_nm_per_μm": 1.7, "efficiency_of_an_ideal_solar_cell_0.5_μm_thick_by_direct_absorption_percent": 18.5}, "ground_state": {"method": "r²SCAN", "program": "dft", "energy_above_hull_meV_per_atom": 48, "magnetic_order": "none"}, "notes_on_the_results": {"notes": ["Every transition is moved up by 0.66 eV, which without the coupling would make the least direct gap 1.83 eV, as in HSE06. The coupling narrows r²SCAN's least direct gap by 0.32 eV, to 0.85 eV, which the shift makes 1.51 eV. It narrows r²SCAN's band gap by 0.34 eV, and the same change turns the 1.55 eV in HSE06 into 1.21 eV.", "Some polarisation reaches 1 per μm at 1.59 eV, and at 2.31 eV all of them do, a spread of 0.72 eV. By axis, it is first reached at 1.59 eV across c and 2.31 eV along c.", "Up to 9 eV, the mean ε₂, smoothed by 0.1 eV, has peaks of 7.8 at 3.7 eV and 3.2 at 6.1 eV.", "Light of 589 nm lies above the direct gap, so the index there is the real part of a complex one, which we haven't tested and which can change fast with the wavelength. The mean index rises by 0.2865 from 656 to 486 nm, for an Abbe number of 5.1, which doesn't count, since the crystal absorbs at or near those wavelengths.", "Sunlight (AM1.5G) offers 39.5 mA/cm² above the band gap of 1.21 eV, of which a film 500 nm thick on a mirror, with no reflection at its front, absorbs 22.3 by direct transitions. With only the radiative loss of a perfect absorber with that gap, a film's efficiency would be 18.5%. With so indirect a gap a real film also absorbs with a phonon's help, as silicon does, and could be far more efficient.", "Without the coupling, by the same functional and shift, absorption would reach 1 per μm at 1.97 eV, which is 0.42 eV above its band gap of 1.55 eV; the spread between polarisations would be 0.78 eV; at 589 nm the absorption would be 1.4 per μm and the index 2.42; a film's efficiency would be 16.8%.", "HSE06's own gap with the coupling is 1.45 eV, where this spectrum takes 1.21."]}, "run_times": {"this_property": ["r²SCAN single point (6 atoms, 150 k-points): 25 s on 4 vCPUs (Intel Xeon).", "HSE06 single point with band energies (6 atoms, 64 k-points, bands at 1 k-point): 13 s on 32 vCPUs (Intel Xeon).", "r²SCAN+SOC single point with band energies (6 atoms, 36 k-points, with a search for the band edges over many further k-points): 89 s on 16 vCPUs (Intel Xeon).", "r²SCAN+SOC single point with independent-particle optics (6 atoms, 245 k-points, 6,615-point k-mesh for the optics, 104 empty bands): 31 min on 32 vCPUs (Intel Xeon).", "r²SCAN single point with independent-particle optics (6 atoms, 245 k-points, 6,615-point k-mesh for the optics, 52 empty bands): 3.3 min on 16 vCPUs (Intel Xeon).", "r²SCAN single point with independent-particle optics (6 atoms, 64 k-points, 52 empty bands, k·p interpolation between the k-points): 2.0 min on 4 vCPUs (Intel Xeon).", "Together these used 18 vCPU-hours."]}}